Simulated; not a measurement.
{"material": "amorphous Sr₀.₉Hf₀.₁O₁.₁ on monolayer WS₂", "family": "amorphous insulators on monolayer channels", "design": {"channel": "WS2", "host": "Sr", "guest": "Hf", "share": 0.1, "nitrogen": 0}, "what": "one periodic stack of amorphous Sr₀.₉Hf₀.₁O₁.₁ and monolayer WS₂, with two interfaces", "formula": "Hf5Sr47W12H8O61S24", "method": "A stack is periodic, with one perfect trigonal prismatic sheet of 12 formula units between the two faces of a film of the insulator. The film was melted and quenched alone by the learned potential PET-MAD, with every mass set to 25 u, and four hydrogens on each face, which extra anions balance (two H₂O in an oxide). Restraints kept it within 21 Å, the anions apart, and each hydrogen on an anion near its face. That potential, with D3's dispersion, laid the sheet on the film and set the stack's height. Then r²SCAN+rVV10 relaxed its atoms for up to about eight steps at Γ, and r²SCAN at one other k-point lined up the sheet and the film's middle by the potentials at their atoms. The insulator's edges are medians over 6 cells of the glass alone, which PET-MAD quenched and r²SCAN relaxed. They are from PBE0 with 1/ε∞ of exact exchange, in one snapshot of PET-MAD's zero-point and 300 K vibrations. The sheet is cut from the 2H crystal, as r²SCAN+rVV10 relaxes that. Its edges are the free sheet's in HSE06, each moved as spin–orbit coupling moves r²SCAN's. The code is our DFT code, but for the crystal, the spin–orbit shifts and the glass's ε∞, which are VASP's.", "check_against_measurements": {"summary": "This method failed its check, against 20 barriers for holes by photoemission on MoS₂ and WS₂ of one or more layers. A change of insulator was 1.31 eV off (root mean square), where 0.5 was allowed and predicting no change gives 1.28. The values were 1.0 eV off, and the worst, one each of TiO₂ and ZnO, 2.5 eV. Three changes of channel on silica were 0.95 eV off, against 0.57. Six conduction edges by internal photoemission were from 0.4 eV too low to 1.4 eV too high. These figures are from before hydrogen was tethered to the anions in the melt. The channel's gap, which the barrier for electrons subtracts, is unchecked, as are the density, the permittivity and the bonds.", "properties": {}}, "caveats": ["The barriers rest on the dipoles of the film's faces, which the potential and the assumed amount of hydrogen set, and the standard errors leave that out. The potential feels no long-range field, and nothing keeps a film unpolarised. So a stack's barriers are for the film's middle, between faces whose own can differ by 2 eV. An insulator that is grown on a sheet may meet it quite differently, and its screening of the sheet's gap isn't included.", "A stack has a gap if r²SCAN gives it over 0.3 eV at its one k-point. The others are averaged in, and the mean is unsound if they are the majority.", "By our own rule, a cell is partly crystallised if its cations' strongest Bragg peak is over half a perfect crystal's. Glassy ones have 0.15 to 0.4 of it, and some lie between.", "The hybrid's gaps of these glasses can miss those of real films by about 2 eV either way. Silica's is 9.9 eV against a measured 8.9 (Afanas'ev and Stesmans, 2000).", "The quick quench leaves defects in some films, such as molecules of water, or silicon with under four anions."], "this_stack": {"electron_barrier_ev": null, "hole_barrier_ev": null, "r2scan_gap_at_one_k_point_ev": 0.25}, "mean_of_all_stacks": {"electron_barrier_ev": null, "hole_barrier_ev": null, "percent_with_a_gap": 25.0}, "partly_crystallised": false, "strongest_bragg_peak_of_the_cations": 0.297, "closest_pair_across_without_hydrogen": {"atoms": "S–O", "angstrom": 2.93}, "hydrogens_on_no_anion": 0, "oxygens_with_two_or_more_hydrogens": 0, "quench_ps": 14.7, "structure_from_learned_potential": {"lattice_angstrom": [[10.97, 0.0, 0.0], [-5.485, 9.5, 0.0], [0.0, 0.0, 28.34]], "sites_fractional": [["W", 0.1085, 0.6434, 0.0432], ["S", 0.7747, 0.3089, 0.9881], ["S", 0.7757, 0.3079, 0.0988], ["W", 0.2755, 0.9748, 0.0441], ["S", 0.9413, 0.6419, 0.9884], ["S", 0.9422, 0.6415, 0.0989], ["W", 0.1061, 0.1381, 0.0446], ["S", 0.7751, 0.807, 0.9888], ["S", 0.7756, 0.8088, 0.0991], ["W", 0.2747, 0.4747, 0.0439], ["S", 0.943, 0.1404, 0.9881], ["S", 0.9395, 0.1405, 0.098], ["W", 0.4413, 0.8089, 0.0436], ["S", 0.109, 0.4746, 0.9884], ["S", 0.1041, 0.474, 0.0967], ["W", 0.4429, 0.3081, 0.0447], ["S", 0.1086, 0.9743, 0.989], ["S", 0.1083, 0.9738, 0.0996], ["W", 0.6096, 0.6414, 0.0443], ["S", 0.2718, 0.3043, 0.9911], ["S", 0.2739, 0.3064, 0.0988], ["W", 0.7746, 0.9739, 0.0434], ["S", 0.4422, 0.6409, 0.9893], ["S", 0.4431, 0.6432, 0.0984], ["W", 0.6089, 0.1421, 0.0435], ["S", 0.2755, 0.8091, 0.9882], ["S", 0.2749, 0.808, 0.099], ["W", 0.7758, 0.4748, 0.044], ["S", 0.4414, 0.1426, 0.9888], ["S", 0.4429, 0.1417, 0.0993], ["W", 0.942, 0.8078, 0.0441], ["S", 0.6086, 0.4748, 0.9893], ["S", 0.6096, 0.4753, 0.0995], ["W", 0.9396, 0.3063, 0.0429], ["S", 0.6083, 0.9748, 0.988], ["S", 0.6088, 0.9753, 0.0985], ["O", 0.2639, 0.5058, 0.3763], ["O", 0.0256, 0.4852, 0.5215], ["O", 0.0116, 0.6897, 0.5819], ["O", 0.1535, 0.4365, 0.7725], ["O", 0.4861, 0.8533, 0.5845], ["O", 0.8221, 0.4897, 0.2341], ["Hf", 0.9736, 0.485, 0.5928], ["Sr", 0.6838, 0.9515, 0.3159], ["O", 0.0454, 0.2018, 0.6918], ["O", 0.0426, 0.8824, 0.4351], ["Sr", 0.5454, 0.6684, 0.8751], ["O", 0.7965, 0.7334, 0.875], ["Sr", 0.7509, 0.9981, 0.5586], ["O", 0.1563, 0.175, 0.5981], ["O", 0.3104, 0.792, 0.3202], ["Sr", 0.3972, 0.468, 0.7491], ["O", 0.0722, 0.7087, 0.7815], ["Sr", 0.3559, 0.6524, 0.534], ["O", 0.5854, 0.3854, 0.3166], ["O", 0.5525, 0.5387, 0.8093], ["Sr", 0.4158, 0.9004, 0.6609], ["O", 0.9165, 0.64, 0.3466], ["Sr", 0.2932, 0.6997, 0.7949], ["O", 0.8015, 0.6224, 0.5022], ["O", 0.1909, 0.9227, 0.6679], ["Sr", 0.8038, 0.6636, 0.7959], ["O", 0.515, 0.3137, 0.5177], ["O", 0.0359, 0.2498, 0.2035], ["O", 0.2572, 0.3778, 0.5231], ["Sr", 0.2635, 0.1732, 0.6802], ["O", 0.6281, 0.1069, 0.265], ["O", 0.1952, 0.2593, 0.3195], ["Sr", 0.9995, 0.7052, 0.6992], ["O", 0.0826, 0.2049, 0.4112], ["Sr", 0.1579, 0.438, 0.4577], ["Sr", 0.8236, 0.1181, 0.4324], ["Sr", 0.2565, 0.4766, 0.1825], ["O", 0.172, 0.4843, 0.5982], ["Sr", 0.8723, 0.2813, 0.2549], ["O", 0.6482, 0.4477, 0.4293], ["O", 0.9027, 0.8909, 0.7498], ["O", 0.7037, 0.9479, 0.6639], ["Sr", 0.1338, 0.6519, 0.3783], ["Sr", 0.1665, 0.1113, 0.4755], ["O", 0.9719, 0.1512, 0.5106], ["O", 0.3347, 0.0617, 0.2511], ["O", 0.9431, 0.3738, 0.4132], ["O", 0.6584, 0.1102, 0.499], ["O", 0.1529, 0.1622, 0.8419], ["Sr", 0.6687, 0.4271, 0.667], ["Hf", 0.5894, 0.5046, 0.4902], ["Sr", 0.4108, 0.2855, 0.8409], ["O", 0.5879, 0.0013, 0.3894], ["O", 0.2811, 0.9883, 0.5229], ["O", 0.3771, 0.3988, 0.2283], ["O", 0.8853, 0.2957, 0.8672], ["Sr", 0.6365, 0.0683, 0.8492], ["Sr", 0.9184, 0.9516, 0.6652], ["O", 0.5448, 0.1613, 0.6611], ["O", 0.781, 0.6757, 0.6489], ["O", 0.7503, 0.4471, 0.7474], ["Sr", 0.4221, 0.9102, 0.2248], ["Sr", 0.1853, 0.1618, 0.2444], ["Sr", 0.4397, 0.0524, 0.329], ["Sr", 0.098, 0.017, 0.3616], ["O", 0.9687, 0.8783, 0.2751], ["Sr", 0.8135, 0.7043, 0.4121], ["Sr", 0.4024, 0.359, 0.5829], ["Sr", 0.5376, 0.3025, 0.2385], ["O", 0.0505, 0.4604, 0.3093], ["Sr", 0.0139, 0.1661, 0.7746], ["Hf", 0.0808, 0.2807, 0.5635], ["O", 0.5429, 0.8398, 0.8238], ["O", 0.8939, 0.2573, 0.5924], ["O", 0.3932, 0.426, 0.903], ["O", 0.8824, 0.87, 0.5753], ["Sr", 0.6629, 0.8827, 0.7509], ["Sr", 0.419, 0.3631, 0.3747], ["Sr", 0.7781, 0.3905, 0.3589], ["O", 0.667, 0.7469, 0.3589], ["Sr", 0.5159, 0.1101, 0.5625], ["Sr", 0.1732, 0.4603, 0.683], ["Sr", 0.7286, 0.6442, 0.2946], ["Sr", 0.139, 0.3375, 0.8864], ["Sr", 0.5558, 0.6963, 0.6409], ["O", 0.3333, 0.1195, 0.394], ["Sr", 0.9359, 0.4347, 0.79], ["Sr", 0.4309, 0.0154, 0.45], ["O", 0.2467, 0.6582, 0.2225], ["Sr", 0.1324, 0.9432, 0.5877], ["Sr", 0.1805, 0.9791, 0.7999], ["Sr", 0.0727, 0.6834, 0.2691], ["O", 0.7587, 0.1435, 0.7673], ["O", 0.5916, 0.5933, 0.5619], ["O", 0.276, 0.7257, 0.4559], ["O", 0.4404, 0.0837, 0.8247], ["O", 0.4384, 0.4336, 0.6649], ["O", 0.4897, 0.5978, 0.4651], ["Sr", 0.8113, 0.2, 0.6756], ["Sr", 0.3312, 0.5837, 0.2901], ["Sr", 0.7847, 0.3686, 0.4924], ["Hf", 0.8048, 0.6623, 0.5771], ["O", 0.4095, 0.7044, 0.7112], ["O", 0.3369, 0.2161, 0.7571], ["O", 0.5801, 0.7615, 0.2544], ["Hf", 0.0752, 0.3183, 0.3534], ["O", 0.7691, 0.4442, 0.5849], ["Sr", 0.0874, 0.7437, 0.4951], ["O", 0.9701, 0.4849, 0.6654], ["O", 0.8896, 0.165, 0.33], ["O", 0.2584, 0.594, 0.8739], ["Sr", 0.4701, 0.7365, 0.4034], ["Sr", 0.5569, 0.2014, 0.7517], ["H", 0.5734, 0.7305, 0.2223], ["H", 0.9895, 0.2005, 0.175], ["H", 0.8372, 0.511, 0.2008], ["H", 0.9316, 0.9003, 0.2476], ["H", 0.2512, 0.6477, 0.8994], ["H", 0.8726, 0.3343, 0.8961], ["H", 0.867, 0.7892, 0.8978], ["H", 0.4321, 0.4071, 0.9304]]}, "structure_after_r2scan": {"lattice_angstrom": [[10.97, 0.0, 0.0], [-5.485, 9.5, 0.0], [0.0, 0.0, 28.34]], "sites_fractional": [["W", 0.0547, 0.608, 0.0395], ["S", 0.7209, 0.2733, 0.9844], ["S", 0.7209, 0.2722, 0.0956], ["W", 0.2205, 0.9399, 0.0398], ["S", 0.8872, 0.6066, 0.9844], ["S", 0.8888, 0.6072, 0.0955], ["W", 0.0525, 0.1047, 0.0405], ["S", 0.7207, 0.773, 0.9847], ["S", 0.7212, 0.7731, 0.0957], ["W", 0.221, 0.4395, 0.0399], ["S", 0.8868, 0.105, 0.9845], ["S", 0.8855, 0.1053, 0.0953], ["W", 0.387, 0.774, 0.0397], ["S", 0.0543, 0.4397, 0.9843], ["S", 0.0521, 0.4401, 0.0944], ["W", 0.3878, 0.2732, 0.0403], ["S", 0.0535, 0.9398, 0.9844], ["S", 0.0539, 0.9388, 0.0957], ["W", 0.5552, 0.6063, 0.0402], ["S", 0.2175, 0.27, 0.9856], ["S", 0.2205, 0.2717, 0.0956], ["W", 0.7197, 0.9387, 0.0401], ["S", 0.3881, 0.6064, 0.9848], ["S", 0.3899, 0.6091, 0.0945], ["W", 0.554, 0.1068, 0.0399], ["S", 0.2209, 0.774, 0.9841], ["S", 0.2208, 0.7735, 0.0953], ["W", 0.7221, 0.4398, 0.0405], ["S", 0.3873, 0.1072, 0.9844], ["S", 0.3873, 0.1061, 0.0955], ["W", 0.8875, 0.773, 0.04], ["S", 0.5571, 0.4401, 0.9854], ["S", 0.5548, 0.4396, 0.0959], ["W", 0.8866, 0.2719, 0.0397], ["S", 0.5542, 0.9401, 0.9842], ["S", 0.5531, 0.9399, 0.0954], ["O", 0.2879, 0.523, 0.3742], ["O", 0.0602, 0.5015, 0.5266], ["O", 0.0349, 0.7022, 0.5865], ["O", 0.1795, 0.4483, 0.7827], ["O", 0.5036, 0.8678, 0.5877], ["O", 0.8291, 0.4942, 0.2357], ["Hf", 0.9932, 0.498, 0.5971], ["Sr", 0.7005, 0.9625, 0.3188], ["O", 0.0598, 0.2133, 0.695], ["O", 0.0689, 0.8968, 0.4385], ["Sr", 0.5567, 0.6791, 0.8769], ["O", 0.8141, 0.7709, 0.8783], ["Sr", 0.7771, 0.0127, 0.5577], ["O", 0.1747, 0.1899, 0.5985], ["O", 0.3215, 0.8064, 0.3139], ["Sr", 0.4247, 0.4855, 0.7516], ["O", 0.081, 0.7133, 0.7814], ["Sr", 0.347, 0.6655, 0.5414], ["O", 0.6044, 0.4106, 0.3206], ["O", 0.5677, 0.5411, 0.8164], ["Sr", 0.4317, 0.9122, 0.6634], ["O", 0.9419, 0.6508, 0.3488], ["Sr", 0.3108, 0.7179, 0.796], ["O", 0.8306, 0.6306, 0.5037], ["O", 0.2056, 0.9411, 0.6729], ["Sr", 0.8213, 0.6746, 0.8004], ["O", 0.5241, 0.31, 0.5183], ["O", 0.021, 0.2338, 0.2025], ["O", 0.2832, 0.4094, 0.5289], ["Sr", 0.2761, 0.1923, 0.6811], ["O", 0.6386, 0.1136, 0.2691], ["O", 0.2121, 0.2704, 0.3192], ["Sr", 0.0107, 0.7181, 0.699], ["O", 0.1137, 0.2204, 0.4116], ["Sr", 0.1908, 0.4492, 0.4579], ["Sr", 0.8473, 0.1237, 0.4308], ["Sr", 0.231, 0.4632, 0.1818], ["O", 0.1888, 0.5002, 0.6054], ["Sr", 0.8791, 0.2868, 0.2588], ["O", 0.6914, 0.4439, 0.4337], ["O", 0.9198, 0.8994, 0.7517], ["O", 0.7199, 0.9548, 0.666], ["Sr", 0.1624, 0.6659, 0.3783], ["Sr", 0.1964, 0.1243, 0.4773], ["O", 0.9992, 0.1752, 0.5104], ["O", 0.3521, 0.0822, 0.2532], ["O", 0.9753, 0.3867, 0.4129], ["O", 0.6822, 0.1157, 0.4993], ["O", 0.1605, 0.1636, 0.8418], ["Sr", 0.6849, 0.4401, 0.6669], ["Hf", 0.6144, 0.4992, 0.4902], ["Sr", 0.4163, 0.2864, 0.8422], ["O", 0.5999, 0.0056, 0.39], ["O", 0.3012, 0.9906, 0.5258], ["O", 0.3712, 0.4037, 0.2238], ["O", 0.897, 0.3199, 0.8619], ["Sr", 0.6545, 0.0813, 0.8454], ["Sr", 0.9351, 0.9619, 0.665], ["O", 0.5646, 0.172, 0.6623], ["O", 0.7973, 0.6889, 0.6487], ["O", 0.7543, 0.46, 0.7488], ["Sr", 0.4249, 0.9145, 0.2334], ["Sr", 0.1862, 0.1595, 0.2462], ["Sr", 0.455, 0.0637, 0.3323], ["Sr", 0.1157, 0.0285, 0.3643], ["O", 0.9903, 0.8896, 0.273], ["Sr", 0.8441, 0.7127, 0.4171], ["Sr", 0.4238, 0.3735, 0.5834], ["Sr", 0.5444, 0.3226, 0.2438], ["O", 0.0719, 0.4696, 0.3075], ["Sr", 0.0169, 0.1616, 0.7755], ["Hf", 0.1018, 0.3002, 0.5645], ["O", 0.5607, 0.8482, 0.8237], ["O", 0.9115, 0.2699, 0.5932], ["O", 0.3848, 0.4322, 0.9044], ["O", 0.9056, 0.8821, 0.5751], ["Sr", 0.6772, 0.8889, 0.7503], ["Sr", 0.4321, 0.3745, 0.3801], ["Sr", 0.7951, 0.3996, 0.3633], ["O", 0.7204, 0.788, 0.3671], ["Sr", 0.5388, 0.1197, 0.564], ["Sr", 0.1922, 0.4728, 0.6875], ["Sr", 0.756, 0.6652, 0.3017], ["Sr", 0.1566, 0.3762, 0.8684], ["Sr", 0.5733, 0.7079, 0.6399], ["O", 0.3515, 0.1285, 0.3974], ["Sr", 0.9447, 0.4406, 0.781], ["Sr", 0.4559, 0.0263, 0.4525], ["O", 0.2527, 0.662, 0.2178], ["Sr", 0.1536, 0.9563, 0.5901], ["Sr", 0.1905, 0.9855, 0.7944], ["Sr", 0.0807, 0.6851, 0.2703], ["O", 0.7722, 0.1534, 0.7663], ["O", 0.6155, 0.6016, 0.5592], ["O", 0.3031, 0.7342, 0.4574], ["O", 0.4491, 0.0855, 0.8231], ["O", 0.4561, 0.4475, 0.6665], ["O", 0.5023, 0.5551, 0.4521], ["Sr", 0.8215, 0.2058, 0.6748], ["Sr", 0.34, 0.5813, 0.288], ["Sr", 0.8235, 0.3746, 0.494], ["Hf", 0.826, 0.6735, 0.5766], ["O", 0.4262, 0.7145, 0.7142], ["O", 0.3534, 0.2333, 0.7586], ["O", 0.5962, 0.7577, 0.2618], ["Hf", 0.0945, 0.3319, 0.3545], ["O", 0.7896, 0.4566, 0.5867], ["Sr", 0.1118, 0.7563, 0.4966], ["O", 0.9812, 0.4899, 0.6707], ["O", 0.905, 0.1779, 0.3336], ["O", 0.2863, 0.6319, 0.8795], ["Sr", 0.4987, 0.7404, 0.4074], ["Sr", 0.5672, 0.2128, 0.7509], ["H", 0.5812, 0.7196, 0.2302], ["H", 0.9627, 0.1714, 0.1779], ["H", 0.8466, 0.519, 0.2027], ["H", 0.935, 0.9023, 0.249], ["H", 0.2733, 0.6977, 0.8981], ["H", 0.8889, 0.3674, 0.8893], ["H", 0.894, 0.8567, 0.889], ["H", 0.3872, 0.3664, 0.926]]}, "definitions": "The barrier for holes is the channel's valence edge less the insulator's, and that for electrons is the insulator's conduction edge less the channel's. By our own rule, the glass's valence edge passes over one filled level for every 20 anions, which in oxides usually puts it 0.2 to 0.7 eV under the highest, and with nitrogen can put it further. Its conduction edge passes over up to as many empty levels that are spread over fewer than ten atoms.", "notes_on_the_results": {"why_null": "Most of this design's stacks have no gap, so charge can cross their interfaces and pin the line-up. The mean barriers are left null, as are those of each stack with no gap."}, "run_times": ["r²SCAN and HSE06 on the channel in our DFT code, 2 runs (3 to 12 atoms): 22 to 28 s each on 16 vCPUs (AMD EPYC, Intel Xeon).", "melt, quench and vibrations of the glass with PET-MAD, 6 runs (101 atoms): 1,676 to 2,300 s each on 4 vCPUs (AMD EPYC).", "r²SCAN relaxation of the glass in our DFT code, 6 runs (101 atoms): 177 to 841 s each on 16 vCPUs (AMD EPYC, Intel Xeon).", "levels of the glass in our DFT code, once with HSE06 and twice with dielectric-dependent PBE0, 6 runs (101 atoms): 343 to 784 s each on 16 vCPUs (AMD EPYC).", "melt and quench of the film with PET-MAD, 16 runs (121 atoms): 1,746 to 2,391 s each on 4 vCPUs (AMD EPYC).", "relaxation of the sheet on the film with PET-MAD and D3, 16 runs (157 atoms): 181 to 822 s each on 4 vCPUs (AMD EPYC, Intel Xeon).", "r²SCAN+rVV10 relaxation of the stack in our DFT code, 16 runs (157 atoms): 100 to 412 s each on 16 vCPUs (AMD EPYC, Intel Xeon)."]}